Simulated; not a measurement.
{"material": "amorphous Ge₃₈S₃₈Te₂₄", "family": "infrared chalcogenide glasses", "design": {"base": "S", "second": "Te", "second_percent": 24, "third": "Ge", "third_percent": 38, "fourth": null, "fourth_percent": 0}, "nominal_atomic_percent": {"Ge": 38.0, "S": 38.0, "Te": 24.0}, "method": "One cell of this glass, which learned potentials quenched from the melt and DFT then relaxed. One cell's values scatter about the glass's. The melts were cooled under a load, which was chosen to bring six trial glasses near their measured densities. So fast a quench leaves more disorder than a real glass has, and the composition may really crystallise or unmix. VASP then calculated the cells in r²SCAN+rVV10 at one k-point, without spin. A learned potential proposes how the ions follow a strain or a field, and directions in which it slides are pinned. That can leave one cell's modulus a fifth too high. The moduli are Voigt's averages, an upper bound. Neighbours are counted within 0.4 Å of the sum of their covalent radii but not across four-membered rings, and their means are over the atoms. The mean bond length averages each kind of bond's median. The formation energy is from the elements' crystals and molecules, with no correction. The electrons' responses are plain r²SCAN's. The spectrum is of independent electrons on a finer mesh, with the empty bands raised by HSE06's shift. Tauc's line is fitted where α is 100,000 to 400,000 per cm. The index is at 1550 nm, from that spectrum alone. The index leaves out the defects' absorption, below the Tauc gap or under 0.25 eV in r²SCAN. A nearly gapless cell's index can be a fifth from the others'.", "check_against_measurements": {"summary": "Against measurements on chalcogenide films and glasses, this method's mean error, and its root-mean-square error in a change, were: density 3% low and 4% (32 cases, and 1 with no value); Young's modulus 14% low and 20% (32 cases); index 7% high and 11% (18 cases); dielectric constant κ 4% high and 24% (8 cases, and 2 with no value); Tauc gap 22% low and 29% (27 cases). Over amorphous materials of all sorts, they were 1% high and 2% for 50 bond lengths, and 1% high and 13% for 53 coordination numbers. Between like materials the Tauc gap did no better than predicting no change. There were too few cases to judge dielectric constant κ. No formation energy or thermal conductivity was compared.", "properties": {"density": {"bar": "met", "least_change_taken_as_resolved": "10%"}, "Young's modulus": {"bar": "missed, with an error in a change of 20%, against a bar of 13% and 44% for predicting no change", "least_change_taken_as_resolved": "22%"}, "refractive index": {"bar": "missed, with an error in a change of 11%, against a bar of 3.5% and 22% for predicting no change", "least_change_taken_as_resolved": "13%"}, "mean bond length": {"bar": "missed, with an error in a change of 2.7% among films, against a bar of 2% and 22% for predicting no change", "least_change_taken_as_resolved": "4%"}, "mean coordination number": {"bar": "missed, with an error in a change of 13% (15% among films), against a bar of 10% and 69% for predicting no change", "least_change_taken_as_resolved": "17%"}}, "failed": {"Tauc gap, between like materials": "an error in a change of 29%, against a bar of 9% and 24% for predicting no change"}}, "atoms_in_the_cell": {"Ge": 38, "S": 38, "Te": 24}, "density_g_per_cm3": 4.082, "youngs_modulus_gpa": 24.165, "mean_coordination": 2.76, "mean_bond_length_angstrom": 2.4, "formation_energy_ev_per_atom": -0.14, "static_dielectric_constant": 12.743, "refractive_index": 3.027, "tauc_gap_ev": 0.983, "bulk_modulus_gpa": 15.696, "shear_modulus_gpa": 9.717, "electronic_dielectric_constant": 8.069, "hse06_gap_between_levels_at_gamma_ev": 0.791, "failures": [], "structure_from_the_learned_potential": {"cubic_cell_side_angstrom": 14.168, "positions_angstrom": {"Ge": [[13.753, 6.92, 4.24], [13.946, 4.692, 8.88], [12.045, 2.165, 8.501], [0.686, 13.65, 9.164], [11.535, 12.256, 9.901], [9.48, 2.001, 3.482], [1.265, 3.55, 12.69], [7.333, 2.598, 11.452], [3.225, 11.636, 11.761], [7.344, 10.211, 2.114], [3.532, 9.09, 9.318], [1.281, 9.732, 4.641], [8.25, 4.893, 13.327], [1.248, 3.113, 7.472], [2.277, 6.463, 11.402], [9.612, 6.032, 8.251], [4.178, 12.597, 8.639], [4.687, 9.317, 14.06], [13.17, 12.42, 3.678], [3.905, 0.794, 1.734], [10.882, 13.87, 6.365], [4.199, 1.46, 6.51], [1.689, 5.769, 5.163], [10.275, 8.614, 10.808], [7.564, 5.9, 9.965], [8.413, 8.183, 1.173], [1.642, 5.567, 1.413], [5.953, 1.852, 3.532], [9.182, 0.404, 9.836], [2.522, 8.322, 7.222], [1.624, 7.286, 13.755], [7.639, 7.329, 13.211], [3.241, 12.759, 5.416], [10.166, 9.985, 3.98], [13.126, 6.535, 12.013], [10.547, 10.68, 1.611], [2.08, 0.171, 13.682], [9.825, 5.634, 2.954]], "S": [[5.184, 10.883, 12.541], [7.813, 6.572, 2.651], [1.573, 12.243, 13.139], [14.08, 1.236, 7.511], [3.836, 13.491, 10.649], [0.3, 8.665, 2.968], [2.489, 9.256, 0.137], [9.293, 3.68, 11.702], [2.502, 4.267, 10.981], [5.429, 13.895, 7.309], [0.272, 6.79, 10.112], [3.293, 2.55, 8.239], [5.405, 7.252, 13.604], [4.282, 0.529, 13.697], [1.083, 3.606, 5.301], [2.021, 10.174, 10.566], [13.489, 4.613, 13.109], [1.712, 0.348, 1.711], [5.133, 10.122, 1.937], [4.104, 7.182, 10.362], [13.237, 12.079, 8.501], [10.995, 6.538, 11.474], [8.062, 8.631, 11.403], [0.777, 1.398, 12.337], [7.675, 2.545, 2.303], [10.579, 8.61, 0.736], [2.493, 3.774, 0.334], [2.674, 6.084, 7.163], [4.277, 2.829, 2.476], [7.537, 0.378, 11.348], [13.767, 8.168, 13.336], [5.409, 13.872, 3.012], [10.062, 3.978, 4.501], [2.629, 0.797, 5.13], [2.184, 12.366, 7.623], [1.234, 11.923, 4.043], [5.885, 2.64, 5.621], [12.962, 3.308, 10.292]], "Te": [[9.257, 12.284, 8.534], [3.779, 9.348, 5.226], [11.507, 1.439, 1.941], [6.404, 7.132, 7.864], [8.544, 12.132, 0.883], [0.084, 9.075, 6.853], [3.407, 6.164, 3.193], [8.776, 14.069, 4.79], [8.062, 5.727, 6.166], [12.835, 11.744, 1.176], [11.044, 7.506, 4.583], [13.488, 5.038, 2.411], [6.567, 3.362, 9.074], [9.09, 2.447, 8.209], [12.013, 4.997, 7.183], [6.015, 3.563, 13.416], [10.401, 4.674, 0.632], [7.705, 10.242, 4.697], [11.507, 0.424, 11.059], [10.372, 8.605, 8.229], [5.644, 10.465, 8.704], [11.746, 11.256, 5.616], [12.905, 0.806, 4.223], [11.568, 10.584, 11.883]]}}, "structure_relaxed_by_dft": {"cubic_cell_side_angstrom": 14.201, "positions_angstrom": {"Ge": [[13.897, 6.629, 4.55], [0.155, 4.967, 8.787], [12.243, 2.578, 8.216], [0.646, 13.811, 9.036], [11.718, 12.207, 10.007], [9.4, 2.018, 3.535], [1.204, 3.687, 12.627], [7.432, 2.671, 11.467], [3.205, 11.74, 11.658], [7.195, 10.367, 2.107], [3.529, 9.095, 9.348], [1.269, 9.572, 4.694], [8.353, 4.965, 13.46], [1.266, 3.059, 7.407], [2.071, 6.73, 11.576], [9.777, 5.823, 8.167], [4.156, 12.607, 8.542], [4.561, 9.385, 14.08], [13.167, 12.448, 3.839], [3.854, 0.733, 1.631], [10.851, 13.872, 6.524], [4.13, 1.29, 6.415], [1.951, 5.62, 5.118], [10.249, 8.594, 10.848], [7.697, 5.773, 10.023], [8.259, 8.323, 1.174], [1.775, 5.505, 1.474], [5.862, 1.807, 3.475], [9.423, 0.437, 9.96], [2.62, 8.14, 7.283], [1.541, 7.311, 13.994], [7.617, 7.411, 13.23], [3.218, 12.603, 5.312], [10.009, 10.018, 4.103], [13.1, 6.736, 12.258], [10.436, 10.8, 1.77], [2.049, 0.232, 13.554], [9.698, 5.773, 3.026]], "S": [[5.106, 10.936, 12.542], [7.666, 6.619, 2.568], [1.455, 12.383, 12.895], [13.966, 1.179, 7.272], [3.913, 13.566, 10.551], [0.339, 8.392, 3.11], [2.355, 9.371, 0.099], [9.392, 3.73, 11.834], [2.287, 4.566, 10.893], [5.448, 13.797, 7.155], [0.17, 7.459, 10.564], [3.196, 2.141, 8.228], [5.366, 7.319, 13.761], [4.262, 0.516, 13.622], [1.608, 3.393, 5.207], [2.005, 10.369, 10.38], [13.415, 4.622, 13.033], [1.661, 0.286, 1.561], [4.983, 10.291, 1.898], [4.03, 7.44, 10.75], [13.364, 12.016, 8.563], [10.946, 6.619, 11.716], [8.049, 8.792, 11.484], [0.83, 1.514, 12.181], [7.618, 2.466, 2.268], [10.442, 8.739, 0.833], [2.563, 3.82, 0.155], [3.004, 5.945, 7.121], [4.171, 2.771, 2.413], [7.695, 0.436, 11.377], [13.587, 8.015, 13.99], [5.361, 13.855, 2.913], [9.831, 4.043, 4.535], [2.59, 0.6, 4.991], [2.155, 12.38, 7.544], [1.195, 11.79, 4.053], [5.812, 2.551, 5.574], [13.109, 3.41, 10.071]], "Te": [[9.435, 12.316, 8.625], [3.794, 9.255, 5.274], [11.399, 1.386, 1.955], [6.626, 7.259, 8.079], [8.476, 12.248, 0.878], [0.146, 8.88, 6.949], [3.655, 6.107, 3.116], [8.778, 14.078, 4.844], [7.921, 5.674, 6.232], [12.811, 11.706, 1.379], [11.053, 7.609, 4.404], [13.732, 4.842, 2.535], [6.622, 3.46, 9.152], [9.54, 2.4, 8.245], [12.201, 4.899, 6.868], [6.114, 3.612, 13.464], [10.503, 4.789, 0.779], [7.516, 10.424, 4.701], [11.716, 0.326, 11.177], [10.492, 8.512, 8.275], [5.623, 10.467, 8.665], [11.731, 11.202, 5.717], [12.928, 0.882, 4.15], [11.669, 10.478, 11.926]]}}, "run_times": ["melt and quench on a learned NEP in LAMMPS, and an anneal on PET-MAD-S 1.6, 6 runs (100 atoms): 888 to 1,217 s each on 4 vCPUs (AMD EPYC, Intel Xeon).", "r²SCAN+rVV10 relaxation in VASP, 6 runs (100 atoms): 269 to 1,608 s each on 16 vCPUs (AMD EPYC, Intel Xeon).", "r²SCAN response to a field in VASP, 3 runs (100 atoms): 1,191 to 4,229 s each on 16 vCPUs (AMD EPYC, Intel Xeon).", "r²SCAN+rVV10 force constants in VASP, 3 runs (100 atoms): 592 to 641 s each on 16 vCPUs (AMD EPYC, Intel Xeon).", "r²SCAN+rVV10 elastic constants in VASP, 6 runs (100 atoms): 611 to 1,251 s each on 16 vCPUs (AMD EPYC, Intel Xeon).", "HSE06 levels in VASP, 4 runs (100 atoms): 141 to 240 s each on 16 vCPUs (AMD EPYC, Intel Xeon).", "r²SCAN optical spectrum in VASP, 4 runs (100 atoms): 375 to 427 s each on 16 vCPUs (Intel Xeon).", "r²SCAN response to a field in VASP, with no result: 3,546 s on 16 vCPUs (Intel Xeon)."]}